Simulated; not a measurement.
{"formula": "Cr2AlC", "space_group": "P6_3/mmc", "property": "core-level shift in X-ray photoemission", "of": {"line": "Cr 2p", "reference": "chromium, in space group 229"}, "method": {"name": "r²SCAN without spin–orbit coupling, with a core electron lifted to the Fermi level on one atom in a supercell of 96 atoms, and the valence electrons relaxed (ΔSCF). Our own script subtracts the reference crystal's result", "program": "VASP 6.6.1", "known_error": "Our only tests on magnets were ten lines of Fe, Co, Ni, NiO, Co₃Sn₂S₂, CuBi₂O₄ and VN (to which r²SCAN gives moments), of which divalent Cu's lay 1.5 eV below the measured one, and the others from 0.7 below to 0.4 above, while in ionic oxides without moments most lines were about 1 eV too high."}, "notes": ["A positive shift is a higher binding energy than the reference's. The initial-state part is from the level's depth in the ground state, and the screening part is positive where the hole is screened less well than in the reference. Satellites, vibrations and surfaces are left out.", "The level's depth is from the crystal's own cell, and the screening part from two runs of the supercell with the same settings, with the hole and without. There the hole's atom is a species of its own, and the others may have softer PAW files.", "The reference was calculated at its measured structure.", "The remaining notes are on the crystal's structure and ground state.", "r²SCAN can give a metal moments that are too large, or that the real one lacks, and can choose the wrong order."], "caution": "The crystal's structure or ground state is in some doubt; see the notes after the results.", "values": {"binding_energy_from_the_fermi_level_eV": 573.75, "binding_energy_shift_eV": -0.51, "initial_state_part_eV": -0.34, "screening_part_eV": -0.18, "counted_from": "the Fermi level", "reference_counted_from": "the Fermi level"}, "structure": {"cell": {"a": 2.852, "c": 12.795}, "sites": [["Cr", "4f", "1/3", "2/3", 0.5857], ["Al", "2c", "1/3", "2/3", 0.25], ["C", "2a", 0, 0, 0]], "relaxed_in": "r²SCAN", "starting_structure": "a calculated one from the Materials Project"}, "ground_state": {"method": "r²SCAN", "program": "our DFT code", "energy_above_hull_meV_per_atom": 0, "magnetic_order": "antiferromagnetic"}, "notes_on_the_results": {"notes": ["The spins were started in the crystal's antiferromagnetic order. The reference, chromium, is calculated with no moments allowed, so any shift includes what the moments themselves do. The calculated moment on Cr, if it is real, would split the line into a multiplet. That is left out, since the level is averaged over both spins, so a spectrum's tallest peak may lie elsewhere. The hole changes its atom's valence moment from 1.3 to 2.4 μB. A real line then has satellites, and this is the energy of its best screened part.", "The remaining notes are on the crystal's structure and ground state.", "In its magnetic order, a distortion strains the crystal by up to 0.2% and shifts atoms by up to 0.04 Å, which is averaged out in the structure that is given."]}, "run_times": {"this_property": ["VASP, r²SCAN ground state with its core levels, 2 runs: 15 s (1 atom, 26×26×26 k-mesh) and 8.2 min (16 atoms, 504 k-points, spin-polarised) on 16 vCPUs.", "VASP, r²SCAN ΔSCF core-level binding energy from a ground state and a core-hole run, 2 runs: 8.5 min (32 atoms, 4×4×4 k-mesh) and 81 min (96 atoms, 24 k-points, spin-polarised) on 16 vCPUs.", "Together these used 26 vCPU-hours.", "Its runs, timed or not, include those on its reference."]}}